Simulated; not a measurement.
{"formula": "VO2", "space_group": "C2/m", "property": "electric field gradients and quadrupole couplings", "method": {"name": "r²SCAN+U (U = 1 eV on V)", "program": "dft", "known_error": "In our tests on 74 crystals, none a known magnet or with a U, 83 quadrupole couplings lay typically 10% from the measured ones, but small ones can be far off, and in four salts with nearly degenerate d orbitals Fe's Mössbauer splittings were mostly 1.6 to 3 times too large."}, "notes": ["The gradients are for atoms at rest. Vzz is the tensor's principal value of largest size. A coupling is the size of eQVzz/h, for the isotope's tabulated quadrupole moment Q (Stone, IAEA, INDC(NDS)-0833, 2021). A site's number counts its element's sites in the structure's order.", "The gradients are those of the magnetic state, whose order, uneven filling of the orbitals or slight distortion can give a site a gradient or an asymmetry that the structure's symmetry forbids. Where it makes a site's atoms differ, the largest is given. An NQR line leaves out the hyperfine field of that order, which would split it.", "The remaining notes are on the crystal's structure and ground state.", "A crystal with this formula and space group has been made, but this one began from another, predicted structure, and needn't have the same arrangement of atoms.", "r²SCAN+U can choose the wrong magnetic order, or give one to a crystal that really has none.", "A U can give moments to a compound with one d electron that really has none, as it does the metal SrVO₃, and VO₂, whose ions really pair."], "caution": "Some of these results are doubtful; see the notes after them.", "values": {"sites": {"V": {"Vzz_1e21_V_per_m2": 4.57, "asymmetry": 0.41, "Vzz_axis": "towards a neighbouring O", "isotope": "51V", "quadrupole_coupling_size_MHz": 5.74, "highest_NQR_line_MHz": 1.21}, "O1": {"Vzz_1e21_V_per_m2": 2.6, "asymmetry": 0.34, "isotope": "17O", "quadrupole_coupling_size_MHz": 1.61, "highest_NQR_line_MHz": 0.472}, "O2": {"Vzz_1e21_V_per_m2": 2.03, "asymmetry": 0.93, "isotope": "17O", "quadrupole_coupling_size_MHz": 1.26, "highest_NQR_line_MHz": 0.336}}}, "structure": {"cell": {"a": 10.151, "b": 3.831, "c": 3.633, "beta": 109.94}, "sites": [["V", "4i", 0.1346, 0, 0.3434], ["O", "4i", 0.0869, 0, 0.8354], ["O", "4i", 0.3286, 0, 0.5717]], "relaxed_in": "r²SCAN+U (U = 1 eV on V)", "starting_structure": "a calculated one from the Alexandria database"}, "ground_state": {"method": "r²SCAN+U", "program": "dft", "energy_above_hull_meV_per_atom": 18, "magnetic_order": "ferromagnetic"}, "notes_on_the_results": {"notes": ["By Löwdin's projections, V's d orbitals hold 3.17 electrons, and dxy + dx²−y² − (dxz + dyz)/2 − dz² is +0.48, with z along the axis of Vzz. These counts move charge from anions to cations, so they compare only between sites with like neighbours, and to about 0.03 electron. A positive imbalance makes Vzz more positive, but uneven p orbitals, which aren't counted, often outweigh it.", "Where the asymmetry is near 1, Vzz's sign and axis say little.", "The remaining notes are on the crystal's structure and ground state.", "The crystal lies 18 meV per atom above another structure of this formula, one from our own calculations in space group P2_1/c.", "Another structure of this formula, a measured one (COD 3000344) in space group P2_1/c, lies 9 meV per atom below the crystal.", "The gap depends on the magnetic order: on the k-points of the final runs in r²SCAN+U, an order with opposed spins at +10.1 meV per V has a gap about 0.5 eV wider than the given order's.", "The electrons with a U may settle in several states, and this is the lowest that a search found in this cell."]}, "run_times": {"this_property": ["r²SCAN+U single point with electric field gradients (6 atoms, 576 k-points, spin-polarised): 21 s on 4 vCPUs (AMD EPYC).", "r²SCAN+U single point (6 atoms, 576 k-points, spin-polarised): 32 s on 4 vCPUs (AMD EPYC).", "Together these used 3.5 vCPU-minutes."]}}